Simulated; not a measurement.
{"formula": "Tl5YBr8", "space_group": "P1", "property": "electric field gradients and quadrupole couplings", "method": {"name": "r²SCAN+rVV10", "program": "dft", "known_error": "In our tests on 74 crystals, 83 quadrupole couplings of various elements lay typically 10% from the measured ones, and within 25% four times in five, though small ones can be far off."}, "notes": ["The gradients are for atoms at rest. Vzz is the tensor's principal value of largest size. A coupling is the size of eQVzz/h, for the isotope's tabulated quadrupole moment Q (Stone, IAEA, INDC(NDS)-0833, 2021). A site's number counts its element's sites in the structure's order.", "Spin–orbit coupling is left out, which can move the gradients at and beside Tl. In our tests it moved some heavy elements' by next to nothing, and Bi's in Bi₂Se₃ by over half.", "The remaining notes are on the crystal's structure and ground state.", "The gap of a halide in r²SCAN+rVV10 is typically 25 to 35% too narrow, by our tests.", "With spin–orbit coupling a gap in r²SCAN+rVV10 is usually too narrow, so it needn't be nearer the real one than the gap without."], "caution": "Some of these results are doubtful; see the notes after them.", "values": {"sites": {"Tl1": {"Vzz_1e21_V_per_m2": 8.95, "asymmetry": 0.82}, "Tl2": {"Vzz_1e21_V_per_m2": -7.1, "asymmetry": 0.06}, "Tl3": {"Vzz_1e21_V_per_m2": 5.67, "asymmetry": 0.48}, "Tl4": {"Vzz_1e21_V_per_m2": 13.1, "asymmetry": 0.32}, "Tl5": {"Vzz_1e21_V_per_m2": -8.66, "asymmetry": 0.06}, "Y": {"Vzz_1e21_V_per_m2": -2.59, "asymmetry": 0.79}, "Br1": {"Vzz_1e21_V_per_m2": 9.53, "asymmetry": 0.86, "Vzz_axis": "towards a neighbouring Y", "isotope": "79Br", "quadrupole_coupling_size_MHz": 71.1, "highest_NQR_line_MHz": 39.7}, "Br2": {"Vzz_1e21_V_per_m2": -6.78, "asymmetry": 0.84, "Vzz_axis": "at 65° to its shortest bond (to Tl)", "isotope": "79Br", "quadrupole_coupling_size_MHz": 50.6, "highest_NQR_line_MHz": 28.1}, "Br3": {"Vzz_1e21_V_per_m2": 8.99, "asymmetry": 0.36, "Vzz_axis": "towards a neighbouring Y", "isotope": "79Br", "quadrupole_coupling_size_MHz": 67.1, "highest_NQR_line_MHz": 34.2}, "Br4": {"Vzz_1e21_V_per_m2": 10.1, "asymmetry": 0.1, "Vzz_axis": "towards a neighbouring Y", "isotope": "79Br", "quadrupole_coupling_size_MHz": 75.3, "highest_NQR_line_MHz": 37.7}, "Br5": {"Vzz_1e21_V_per_m2": 7.96, "asymmetry": 0.56, "Vzz_axis": "towards a neighbouring Y", "isotope": "79Br", "quadrupole_coupling_size_MHz": 59.4, "highest_NQR_line_MHz": 31.2}, "Br6": {"Vzz_1e21_V_per_m2": 8.3, "asymmetry": 0.88, "Vzz_axis": "towards a neighbouring Y", "isotope": "79Br", "quadrupole_coupling_size_MHz": 61.9, "highest_NQR_line_MHz": 34.8}, "Br7": {"Vzz_1e21_V_per_m2": 7.38, "asymmetry": 0.09, "Vzz_axis": "towards a neighbouring Y", "isotope": "79Br", "quadrupole_coupling_size_MHz": 55.1, "highest_NQR_line_MHz": 27.6}, "Br8": {"Vzz_1e21_V_per_m2": 8.32, "asymmetry": 0.65, "Vzz_axis": "towards a neighbouring Y", "isotope": "79Br", "quadrupole_coupling_size_MHz": 62.1, "highest_NQR_line_MHz": 33.2}}}, "structure": {"cell": {"a": 8.168, "b": 8.042, "c": 8.466, "alpha": 108.27, "beta": 106.51, "gamma": 108.71}, "sites": [["Tl", "1a", 0, 0, 0], ["Tl", "1a", 0.1022, 0.233, 0.587], ["Tl", "1a", 0.2495, 0.7524, 0.4972], ["Tl", "1a", 0.4633, 0.8556, 0.0684], ["Tl", "1a", 0.5879, 0.4871, 0.3782], ["Y", "1a", 0.772, 0.3973, 0.9219], ["Br", "1a", 0.1752, 0.4766, 0.0836], ["Br", "1a", 0.3444, 0.0865, 0.3572], ["Br", "1a", 0.395, 0.156, 0.8777], ["Br", "1a", 0.5389, 0.5671, 0.7609], ["Br", "1a", 0.7241, 0.0411, 0.6656], ["Br", "1a", 0.8336, 0.2719, 0.2209], ["Br", "1a", 0.8567, 0.7417, 0.2284], ["Br", "1a", 0.9656, 0.5807, 0.7317]], "relaxed_in": "r²SCAN+rVV10", "starting_structure": "a calculated one from the Alexandria database"}, "ground_state": {"method": "r²SCAN+rVV10", "program": "dft", "energy_above_hull_meV_per_atom": 36, "magnetic_order": "none"}, "notes_on_the_results": {"notes": ["By Löwdin's projections, Br1's p orbital along the axis of Vzz holds 1.75 electrons, and the two across it 1.81 each on average; Br3's p orbital along the axis of Vzz holds 1.76 electrons, and the two across it 1.81 each on average; Br4's p orbital along the axis of Vzz holds 1.75 electrons, and the two across it 1.81 each on average. These counts move charge from anions to cations, so they compare only between sites with like neighbours, and to about 0.03 electron. In our tests an imbalance of under 0.2 electron followed the gradient poorly.", "We haven't compared a gradient at Tl1, Tl2, Tl3, Tl4 and Tl5 with measurement, so the known error doesn't cover it.", "Where the asymmetry is near 1, Vzz's sign and axis say little."]}, "run_times": {"this_property": ["r²SCAN+rVV10 single point with electric field gradients (14 atoms, 96 k-points): 38 s on 16 vCPUs (Intel Xeon).", "r²SCAN+rVV10 single point (14 atoms, 96 k-points): 53 s on 16 vCPUs (Intel Xeon).", "Together these used 24 vCPU-minutes."]}}